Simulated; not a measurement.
{"material": "amorphous LaAlO₃", "defect": "P in place of Al", "method": "These results are calculated by density functional theory, in the hybrid HSE06 unless a key names another functional. The film is modelled by 6 periodic cells, with no surface, which were chosen from 8 for a low energy and a wide gap. First the learned potential PET-MAD-S 1.6 quenched them from the melt at about 60 K/ps, with springs to keep hot anions from pairing. r²SCAN then aged each by keeping whichever of over 100 local disturbances lowered it, and r²SCAN+rVV10 relaxed it to zero stress. Plain r²SCAN then relaxed its atoms once more. Each site is a random Al atom of a cell. The film only relaxes about the defect, and isn't melted or annealed with it, so an impurity that was there during growth may be bonded otherwise. Our plane-wave PAW DFT code relaxed each charge at fixed volume and spin, first in r²SCAN (500 eV) from distorted starts and from the neighbouring charges' structures, and then in HSE06 (450 eV) from the best of those, at the k-point (¼, ¼, ¼), with Γ too for the band edges. Spin–orbit coupling and zero-point motion are left out. Charged cells have Kumagai and Oba's correction, and vertical levels that of Gake et al., both in our own code, with the film's dielectric constants from perturbation theory in r²SCAN, at Γ in one to three of its cells.", "known_error": "In our tests, mostly on vacancies, H and main-group guests in oxides and nitrides, a site's thermodynamic level in HSE06 moved by 0.05 eV in VASP at the same structures (root mean square), by 0.2 in a cell four times as large, and by 0.2 with 60% more starts, which moved a mean of six sites by 0.1. Most hardly moved, and a few by 1 eV or more. Those starts moved HSE06's vertical levels by 0.4 eV, and formation energies in both HSE06 and r²SCAN by 0.2, apart from two sites in Si₃N₄. Where we compared them, HSE06's gaps of such cells lay from about 1.5 eV under measured ones (SiO₂ and AlN) to about 1 over (Nb₂O₅), so whether a level near an edge is in a real film's gap isn't settled.", "check_against_measurements": "In HSE06, eleven vertical levels in amorphous oxides were 0.9 eV from measured absorption, photoemission and detrapping energies (root mean square), which misses our bar of 0.6, though an absorption also has the attraction that these leave out. The error in a change was 1.2 eV, against 2.1 for predicting none. HSE06's thermodynamic levels in two silicate glasses failed against redox potentials in melts: under 80% of pairs were in order, and changes were worse than predicting none. A melt compensates each charge and these cells don't, and the errors follow the defect's charge, by about 1 eV for each unit.", "definitions": "A level is the Fermi level at which two relaxed charges are equal in energy, whatever barrier lies between them. A vertical level keeps the atoms of its first charge, and has no attraction between electron and hole. Each method's edges are its own highest filled and lowest empty levels of the same cell with nothing added. They can be tail states, and they and the film's own traps can lie on the miscoordinated atoms that a fast quench leaves. U is the level at which a charge gains an electron less that at which it loses one. It is given only at sites where every carrier is on or beside the defect, and the spin on the P changes in both steps with no bond between anions made or broken, so its mean needn't be the difference of the mean levels. A carrier counts as spread if under about half of it lies in a sphere of 15 atoms' volume. So small a cell can't hold a shallow, hydrogen-like state. A state with no unpaired electron is spin-restricted. Each method has its own state of each charge, which is the lowest that it found, except that one with a spread carrier has to be 0.7 eV lower to count, and one with a carrier trapped elsewhere 0.5 eV. Charges that weren't tried can be lower, as the film itself can trap further carriers. A bond is any contact within 0.45 Å of the covalent radii's sum that no third atom bridges at over 80°. Formation energies have the Fermi level at the method's own valence edge, and exchange atoms with black P and fcc Al. They leave out what the glass itself gained, where undoing the defect shows a gain. If the P held all the change, its formal valence would be the charge plus 3. An atom's spin or share is that in its Voronoi cell.", "charges_tried": ["+2", "+1", "0", "−1"], "site": "1 of 6", "place_angstrom": [10.46, 9.15, 10.4], "bonds_of_the_Al_that_was_there_in_r2scan": "O at 1.74, O at 1.74, O at 1.75, O at 1.78 Å", "the_host_cells_atoms_by_number_of_bonds_in_r2scan": {"Al": {"4": 18, "5": 3}, "La": {"6": 6, "7": 9, "8": 5, "9": 1}, "O": {"3": 19, "4": 42, "5": 2}}, "structure_before_relaxing_made_from_the_r2scan_host": {"lattice_angstrom": [[11.308, -0.097, 0.206], [-0.097, 11.416, 0.007], [0.204, 0.007, 11.607]], "positions_angstrom": {"Al1": [1.47, 2.74, 6.25], "Al2": [2.61, 8.55, 4.9], "Al3": [5.11, 5.37, 9.05], "Al4": [10.72, 0.56, 5.37], "Al5": [3.9, 3.0, 1.41], "Al6": [9.84, 9.94, 7.42], "Al7": [2.59, 4.5, 3.79], "Al8": [10.85, 7.65, 5.43], "Al9": [9.4, 4.23, 0.49], "Al10": [3.88, 0.74, 11.05], "Al11": [4.68, 2.21, 4.29], "Al12": [1.26, 10.45, 0.66], "Al13": [3.54, 9.13, 10.35], "Al14": [1.08, 6.88, 10.67], "Al15": [7.06, 7.38, 7.76], "Al16": [0.74, 9.8, 3.15], "Al17": [0.61, 4.41, 1.35], "Al18": [4.67, 7.02, 3.39], "Al19": [3.34, 0.16, 5.91], "Al20": [7.64, 9.97, 2.11], "La21": [6.93, 4.98, 2.39], "La22": [7.05, 3.17, 10.75], "La23": [7.0, 4.27, 6.32], "La24": [4.63, 10.68, 2.52], "La25": [1.61, 1.46, 2.86], "La26": [2.09, 5.69, 7.29], "La27": [3.55, 5.96, 0.56], "La28": [10.14, 7.19, 1.77], "La29": [7.06, 10.79, 10.01], "La30": [7.03, 7.64, 11.42], "La31": [4.37, 8.85, 7.37], "La32": [9.77, 5.81, 8.59], "La33": [1.37, 3.31, 9.9], "La34": [1.24, 11.2, 8.58], "La35": [10.24, 0.76, 11.65], "La36": [6.98, 11.3, 6.13], "La37": [7.73, 7.98, 4.71], "La38": [4.73, 2.14, 8.08], "La39": [10.33, 4.53, 4.85], "La40": [9.42, 1.89, 8.11], "La41": [8.16, 1.67, 3.16], "O42": [8.83, -0.09, 1.9], "O43": [5.46, 1.11, 10.31], "O44": [1.05, 4.07, 3.05], "O45": [3.28, 5.95, 3.18], "O46": [8.37, 1.33, 10.23], "O47": [6.22, 4.05, 8.69], "O48": [2.42, 3.74, 0.78], "O49": [3.03, 7.37, 6.08], "O50": [0.83, 0.72, 0.96], "O51": [9.27, 3.98, 6.99], "O52": [4.03, 8.61, 3.82], "O53": [9.3, 4.18, 10.26], "O54": [8.14, 8.28, 2.21], "O55": [8.94, 9.78, 10.97], "O56": [5.25, 9.03, 9.96], "O57": [11.01, 3.25, 0.4], "O58": [10.76, 9.21, 8.68], "O59": [0.01, 11.2, 3.86], "O60": [0.2, 9.25, 1.59], "O61": [5.29, 3.91, 0.98], "O62": [2.28, 4.11, 5.46], "O63": [8.03, 6.43, 6.65], "O64": [5.95, 1.5, 3.35], "O65": [5.06, 2.96, 5.77], "O66": [0.86, 5.82, 9.3], "O67": [6.89, 10.2, 3.76], "O68": [5.47, 5.98, 10.64], "O69": [3.55, 4.52, 8.88], "O70": [0.3, 2.2, 5.05], "O71": [9.04, 0.99, 5.26], "O72": [10.21, 4.85, 2.09], "O73": [9.87, 6.86, 4.19], "O74": [2.8, 9.53, 8.83], "O75": [7.05, 1.78, 7.45], "O76": [2.47, 1.4, 6.81], "O77": [3.68, 3.2, 3.19], "O78": [5.31, 6.98, 1.72], "O79": [2.21, 10.49, 2.44], "O80": [11.23, 1.38, 9.61], "O81": [0.78, 3.56, 7.61], "O82": [0.45, 10.33, 10.75], "O83": [5.43, 6.63, 7.86], "O84": [3.59, 0.8, 4.32], "O85": [8.13, 3.95, 4.2], "O86": [8.21, 5.77, 0.66], "O87": [6.28, 10.05, 0.96], "O88": [6.06, 6.34, 4.24], "O89": [0.99, 5.96, 0.57], "O90": [4.71, 11.34, 6.86], "O91": [3.79, 1.29, 1.13], "O92": [8.23, 3.04, 1.16], "O93": [2.86, 1.42, 9.79], "O94": [11.26, 6.31, 6.47], "O95": [3.17, 10.48, 11.45], "O96": [10.81, 7.54, 10.97], "O97": [0.94, 8.45, 4.29], "O98": [9.76, 8.92, 5.99], "O99": [7.98, 7.35, 9.24], "O100": [2.65, 7.69, 10.85], "O101": [6.69, 8.86, 6.8], "O102": [10.95, -0.05, 6.99], "O103": [2.56, 10.01, 5.87], "O104": [8.41, 10.8, 7.94], "P105": [10.46, 9.15, 10.4]}}, "gap_in_hse06_ev": 5.22, "gap_in_r2scan_ev": 4.06, "levels": [{"charges": "+2/+1", "above_valence_edge_in_hse06_ev": 4.32, "below_conduction_edge_in_hse06_ev": 0.9, "above_valence_edge_in_r2scan_ev": 3.48, "notes_on_hse06": ["Here a carrier lies mainly on the film's atoms beyond the defect's first neighbours at charge +1, in a trap that the film has anyway or that the defect made."]}, {"charges": "+1/0", "above_valence_edge_in_hse06_ev": 3.87, "below_conduction_edge_in_hse06_ev": 1.34, "above_valence_edge_in_r2scan_ev": 3.0, "notes_on_hse06": ["Here a carrier lies mainly on the film's atoms beyond the defect's first neighbours at charge +1, in a trap that the film has anyway or that the defect made."]}, {"charges": "0/−1", "above_valence_edge_in_hse06_ev": 4.45, "below_conduction_edge_in_hse06_ev": 0.77, "above_valence_edge_in_r2scan_ev": 3.72, "notes_on_hse06": ["Here a carrier lies mainly on the film's atoms beyond the defect's first neighbours at charge −1, in a trap that the film has anyway or that the defect made."]}, {"charges": "+2/0", "above_valence_edge_in_hse06_ev": 4.09, "below_conduction_edge_in_hse06_ev": 1.12, "above_valence_edge_in_r2scan_ev": 3.24}], "vertical_levels": [{"from_charge": "0", "to_charge": "+1", "above_valence_edge_in_hse06_ev": 0.24, "below_conduction_edge_in_hse06_ev": 4.98}], "states_in_hse06": [{"charge": "+2", "unpaired_electrons": 0, "lowest_of_the_charges_tried_at_fermi_levels": "below 4.09 eV", "formation_energy_in_r2scan_ev": -2.49, "correction_included_in_hse06_ev": 0.49, "bonds_of_the_added_P": "O at 1.51, O at 1.54, O at 1.55, O at 1.55 Å", "unpaired_electrons_tried_in_either_method": [0], "starts": {"HSE06": 2, "r²SCAN": 7}, "largest_force_ev_per_angstrom": 0.023, "relaxed_positions_of_atoms_that_moved_over_0.15_angstrom": {"La34": [1.32, 11.37, 8.56], "La35": [10.22, 1.07, 11.73], "O55": [9.22, 9.67, 10.94], "O58": [10.72, 9.28, 8.91], "O96": [10.91, 7.82, 10.93], "O98": [9.81, 8.84, 6.17], "P105": [10.58, 9.25, 10.45]}}, {"charge": "+1", "unpaired_electrons": 1, "carriers": "some trapped elsewhere in the film", "formation_energy_in_r2scan_ev": 0.99, "correction_included_in_hse06_ev": 0.23, "bonds_of_the_added_P": "O at 1.50, O at 1.54, O at 1.55, O at 1.55 Å", "atoms_with_most_spin": [{"atom": "La41", "spin": 0.21, "from_the_added_atom_angstrom": 6.2, "bonds": "O at 2.28, O at 2.28, O at 2.40, O at 2.51, O at 2.55, O at 3.04 Å"}, {"atom": "La25", "spin": 0.19, "from_the_added_atom_angstrom": 6.0, "bonds": "O at 2.23, O at 2.46, O at 2.57, O at 2.63, O at 2.67, O at 2.71, O at 2.76, O at 2.91 Å"}], "other_minima": [{"uncorrected_energy_over_this_in_hse06_ev": 1.25, "unpaired_electrons": 1, "carriers": "on or beside the defect"}], "unpaired_electrons_tried_in_either_method": [1], "starts": {"HSE06": 3, "r²SCAN": 16}, "largest_force_ev_per_angstrom": 0.017, "relaxed_positions_of_atoms_that_moved_over_0.15_angstrom": {"La25": [1.47, 1.5, 2.86], "La32": [9.71, 5.71, 8.48], "La34": [1.31, 11.36, 8.58], "La35": [10.24, 1.13, 11.81], "La39": [10.33, 4.41, 4.69], "O42": [8.75, -0.09, 1.77], "O55": [9.21, 9.61, 10.94], "O57": [11.0, 3.42, 0.32], "O58": [10.72, 9.25, 8.91], "O96": [10.92, 7.79, 10.93], "O98": [9.82, 8.81, 6.17], "P105": [10.58, 9.22, 10.46]}}, {"charge": "0", "unpaired_electrons": 0, "carriers": "on or beside the defect", "lowest_of_the_charges_tried_at_fermi_levels": "above 4.09 eV and below 4.45 eV", "formation_energy_in_r2scan_ev": 3.99, "bonds_of_the_added_P": "O at 1.56, O at 1.62, O at 1.62 Å", "other_minima": [{"uncorrected_energy_over_this_in_hse06_ev": 0.15, "unpaired_electrons": 0}, {"uncorrected_energy_over_this_in_hse06_ev": 0.83, "unpaired_electrons": 0, "carriers": "some trapped elsewhere in the film"}, {"uncorrected_energy_over_this_in_hse06_ev": 0.92, "unpaired_electrons": 2, "carriers": "some trapped elsewhere in the film"}], "unpaired_electrons_tried_in_either_method": [0, 2], "starts": {"HSE06": 5, "r²SCAN": 33}, "largest_force_ev_per_angstrom": 0.012, "relaxed_positions_of_atoms_that_moved_over_0.15_angstrom": {"Al4": [10.45, 0.28, 5.39], "Al6": [9.79, 9.83, 7.23], "Al8": [10.99, 7.47, 5.58], "La23": [6.93, 4.5, 6.22], "La25": [1.58, 1.4, 3.0], "La32": [9.75, 5.86, 8.44], "La35": [10.26, 0.96, 11.75], "La36": [7.09, 11.22, 6.23], "La37": [7.81, 8.14, 4.7], "La39": [10.31, 4.31, 4.83], "O55": [9.22, 9.7, 11.01], "O58": [10.5, 8.24, 7.07], "O62": [2.36, 3.94, 5.45], "O64": [5.86, 1.54, 3.13], "O65": [5.3, 2.79, 5.74], "O66": [0.8, 5.93, 9.21], "O67": [6.78, 10.29, 3.65], "O70": [0.24, 2.06, 5.08], "O71": [8.97, 1.27, 5.35], "O73": [9.87, 7.05, 4.27], "O75": [7.03, 1.38, 7.9], "O94": [11.39, 5.87, 6.2], "O96": [10.93, 7.85, 10.9], "O98": [9.19, 10.05, 5.55], "O104": [8.49, 10.6, 8.13], "P105": [10.56, 9.32, 10.32]}}, {"charge": "−1", "unpaired_electrons": 1, "carriers": "some trapped elsewhere in the film", "lowest_of_the_charges_tried_at_fermi_levels": "above 4.45 eV", "formation_energy_in_r2scan_ev": 7.7, "correction_included_in_hse06_ev": 0.04, "bonds_of_the_added_P": "O at 1.56, O at 1.61, O at 1.63 Å", "atoms_with_most_spin": [{"atom": "La41", "spin": 0.23, "from_the_added_atom_angstrom": 6.3, "bonds": "O at 2.27, O at 2.28, O at 2.38, O at 2.52, O at 2.59, O at 2.87 Å"}, {"atom": "La25", "spin": 0.21, "from_the_added_atom_angstrom": 6.1, "bonds": "O at 2.21, O at 2.42, O at 2.52, O at 2.60, O at 2.65, O at 2.68, O at 2.99, O at 3.06, O at 3.15 Å"}], "other_minima": [{"uncorrected_energy_over_this_in_hse06_ev": 0.11, "unpaired_electrons": 1}, {"uncorrected_energy_over_this_in_hse06_ev": 0.16, "unpaired_electrons": 1}], "unpaired_electrons_tried_in_either_method": [1], "starts": {"HSE06": 3, "r²SCAN": 29}, "largest_force_ev_per_angstrom": 0.042, "relaxed_positions_of_atoms_that_moved_over_0.15_angstrom": {"Al1": [1.64, 2.7, 6.24], "Al6": [9.69, 9.82, 7.14], "Al8": [11.01, 7.47, 5.62], "Al9": [9.34, 4.39, 0.54], "Al11": [4.77, 2.32, 4.24], "Al18": [4.65, 7.03, 3.24], "Al19": [3.57, 0.12, 5.82], "La21": [6.79, 4.78, 2.49], "La23": [7.1, 4.09, 6.36], "La24": [4.53, 10.56, 2.39], "La25": [1.44, 1.51, 2.87], "La27": [3.56, 5.88, 0.41], "La28": [10.07, 7.29, 1.88], "La34": [1.24, 11.34, 8.53], "La35": [10.24, 1.1, 11.78], "La36": [7.1, 11.17, 6.11], "La38": [4.81, 1.98, 8.07], "La39": [10.4, 4.37, 4.74], "O42": [8.76, -0.01, 1.76], "O47": [6.06, 3.97, 8.66], "O51": [9.3, 3.92, 7.14], "O53": [9.13, 4.38, 10.34], "O54": [8.15, 8.45, 2.37], "O55": [9.22, 9.67, 11.02], "O57": [10.96, 3.42, 0.32], "O58": [10.45, 8.24, 7.08], "O61": [5.16, 3.93, 0.87], "O63": [7.92, 6.33, 6.7], "O64": [6.11, 2.46, 3.18], "O66": [0.73, 5.95, 9.21], "O67": [6.68, 10.63, 3.56], "O68": [5.64, 5.92, 10.64], "O69": [3.44, 4.77, 9.26], "O70": [0.39, 2.13, 5.17], "O71": [9.06, 1.24, 5.41], "O73": [9.92, 6.97, 4.31], "O74": [2.72, 9.66, 8.86], "O76": [2.63, 1.32, 6.7], "O77": [3.53, 3.1, 3.19], "O78": [5.17, 7.11, 1.55], "O81": [1.15, 3.46, 7.7], "O84": [4.05, 0.7, 4.24], "O86": [8.18, 5.88, 0.86], "O87": [6.34, 9.99, 0.82], "O88": [6.04, 6.39, 4.08], "O90": [4.83, 11.25, 6.91], "O94": [11.45, 5.91, 6.28], "O96": [10.91, 7.84, 10.94], "O98": [8.95, 9.82, 5.53], "O103": [2.71, 10.03, 5.79], "O104": [8.45, 10.67, 8.09], "P105": [10.57, 9.3, 10.32]}}]}